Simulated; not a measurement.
{"step": "Si3H8* → SiH3SiHSiH3* + H*", "covered_by": "acac*, 5 in the cell, or 3.4 a nm²", "abbreviations": {"acac": "acetylacetonate, C5H7O2"}, "face": "CoSi₂(111)", "about": "Part of a network of reactions for the thermal atomic layer deposition of CoSi2 on itself. The slab was cut from the crystal at rev-vdW-DF2's lattice (a = 5.349 Å), and is 10.7 Å thick, with its lowest 50% of atoms held and Si outermost. In rev-vdW-DF2 it had the lowest surface energy of 18 endings of 9 low-index faces that aren't polar, each in its smallest cell, at chemical potentials midway between those of the film's equilibria with its two neighbouring solids. In rev-vdW-DF2's tests of this slab with Cl, CO and an adatom, a finer k-mesh than the energies' moved an energy of adsorption by up to 0.02 eV (1.6%), a wider cell (where the site was the same) by 0.01 eV (1.2%), and more held layers by 0.09 eV (7.5%), where the percentages are of those energies' mean size.", "method": "Plane-wave PAW DFT in our DFT code. rev-vdW-DF2 made the structures and vibrations, from starts that learned potentials proposed, and r²SCAN+rVV10, optB88-vdW and RPBE are single points on those structures. optB88-vdW is close kin to rev-vdW-DF2, so their agreement shows little. RPBE has no dispersion, so it binds large fragments too weakly, to the slab and to each other. A star marks what is adsorbed. Energies are electronic, with no zero-point energy unless they say so. PET-MAD ran with D3 dispersion. The slab is Co48Si96, with its lowest 72 atoms held, in a cell of 1.49 nm² by 30 Å, with a dipole correction. Its k-mesh is 2×2 shifted for structures and 3×3 shifted for energies, which are extrapolated from a Gaussian smearing of 0.2 eV. Each energy had a search for lower electronic states. rev-vdW-DF2's also tested for a magnet, and the other methods have spin only where it found one. In a bond or a structure the slab's atoms are marked (s) and the layer's (l), and z is from the slab's highest atom under the layer alone. Atoms count as bonded within 1.22 times the sum of their covalent radii plus 0.1 Å, and hollows of different stacking aren't told apart. Wavenumbers are with the slab held still, so by the reduced mass the stretch of a bond to one of its atoms is too low, by up to about half where that atom is much the lighter. The layer is held still too, so the stretch of a heavy atom's bond to one of its light atoms can be several times too low. The layer's copies are spectators, and whatever the equation names is added to them. Every structure has that same count, which stay whole on the slab but are arranged anew, and its energy is taken against the layer alone, as its own search arranged it, which needn't be the lowest way. What is added can squeeze the spectators into the rest of a small cell, which can cost more than on a wide face at this coverage. Only a metal atom that is added, bare or in a complex, may bond to spectators, and not if one of its ligands is their like. Any other bond to one counts as another species, and so as another step. Whether such a layer would form, or last at a process's temperature, isn't tested here. Each reactant and product is at its lowest found, in a cell of its own with the whole layer. But Si3H8* was sought by landing the free molecule, so a lower form may lie behind a barrier. A path may pass through such a form, and the values still count from the given one.", "the_layer_alone_in_rev-vdW-DF2": {"copies_by_their_bonds": {"O to 1 Si (×2)": 5}}, "search": "The learned potential PET-MAD began 18 scans and 40 guesses with the bonds half made, tried tops in 80 further arrangements of the spectators, and refined the lowest. DFT tried 3 of its lowest paths, and a lower one may exist. Moves between sites, of the spectators too, are taken to be faster than the step.", "known_errors": ["Against 15 barriers of small molecules on Ru, Rh, Ir and NiAl, derived from measurements (three are those of functionals that match molecular beams, one of them RPBE), the mean absolute error was 0.41 eV (46% of the mean size) in rev-vdW-DF2, 0.50 (55%) in r²SCAN+rVV10, 0.35 (39%) in optB88-vdW and 0.16 (18%) in RPBE. On average rev-vdW-DF2 put the 7 from the gas 0.56 eV (77%) too low, the 5 splittings on the surface 0.29 eV (31%) too low and the 3 recombinations 0.28 eV (22%) too high. In rev-vdW-DF2, 29 differences between them of over 0.2 eV (0.87 on average) were 58% off, and 86% had the right sign. So rev-vdW-DF2 missed our pass mark (0.2 eV and 25%, with differences under 50% off and 85% right in sign). RPBE met it. Trends between faces are barely tested. No measured case had a halogen, a precursor or a large ligand, or was on Mo or a silicide.", "That check is of clean faces. Among spectators only two values were checked, water's binding among O on Ru and CO's barrier to burning among O on Rh (with 0.44 of a layer, against the measured 0.5), and the mean absolute error was 0.18 eV (20% of the mean size) in rev-vdW-DF2, 0.33 (37%) in r²SCAN+rVV10, 0.18 (21%) in optB88-vdW and 0.27 (30%) in RPBE. These are too few for a pass.", "A lower arrangement may exist. A fragment that is no step's reactant has seldom had such a start.", "Of 161 random states and tops on covered faces, a search twice as long from another seed found one lower by over 0.1 eV for 29 (18%), by 1.12 eV at most, and only a higher one for 25. It found one for 1 of the 2 that had none.", "In 14 random cases with no spin in the narrower cells, VASP's r²SCAN+rVV10 gave the saddles' heights over their two ends within 0.008 eV of this program's on average (1.0% of their mean size), and 0.04 eV at worst."], "outcome": "The top is a saddle that was converged on DFT's forces, with a negative curvature along its mode. DFT relaxations from its two sides gave the structures before and after it. Those could stop at 0.05 eV/Å, so either may be a shelf and no true minimum.", "top_above_the_reactants_eV": {"covered": {"rev-vdW-DF2": 0.93, "r²SCAN+rVV10": -0.1, "optB88-vdW": 1.41, "RPBE": 2.31, "range": "2.41 eV, 203% of their mean size (1.51 eV without RPBE)"}}, "top_above_the_free_molecule_eV": {"covered": {"r²SCAN+rVV10": -0.44, "optB88-vdW": 0.9, "RPBE": 2.52, "signs": "differ"}}, "top_above_the_products_eV": {"covered": {"rev-vdW-DF2": 1.45, "r²SCAN+rVV10": 1.56, "optB88-vdW": 1.34, "RPBE": 0.84, "range": "0.72 eV, 55% of their mean size (0.22 eV without RPBE)"}}, "reaction_energy_eV": {"covered": {"r²SCAN+rVV10": -1.67, "optB88-vdW": 0.07, "RPBE": 1.47, "signs": "differ"}, "clean": {"rev-vdW-DF2": -1.51, "r²SCAN+rVV10": -2.09, "optB88-vdW": -1.13, "RPBE": -1.25}}, "rates": {"about": "By transition-state theory, at kT/h over the highest in free energy of the top and the two sides, with no tunnelling, diffusion or count of equivalent paths. Where two fragments meet, a constant is per site, and is to be multiplied by both coverages. The adsorbate's atoms vibrate harmonically on a rigid slab, with imaginary modes and those under 50 cm⁻¹ raised to that, which understates the entropy of what is loosely bound. They leave out the layer's own vibrations and the entropy of its arrangements.", "°C": [200, 300, 400], "forward": {"rev-vdW-DF2_zero_point_change_to_the_top_eV": -0.11, "rev-vdW-DF2_prefactor_over_the_top_at_300_°C_per_s": "1.6e+11", "log10_rate_constant_per_s": {"rev-vdW-DF2": [2.4, 3.9, 5.0], "r²SCAN+rVV10": [13.0, 13.0, 12.8], "optB88-vdW": [-2.7, -0.3, 1.4], "RPBE": [-12.3, -8.2, -5.3], "range": [25.3, 21.2, 18.1], "range_without_RPBE": [15.7, 13.3, 11.4]}}, "backward": {"rev-vdW-DF2_zero_point_change_to_the_top_eV": -0.12, "rev-vdW-DF2_prefactor_over_the_top_at_300_°C_per_s": "3.5e+13", "log10_rate_constant_per_s": {"rev-vdW-DF2": [-0.8, 1.8, 3.6], "r²SCAN+rVV10": [-2.4, 0.8, 2.8], "optB88-vdW": [0.4, 2.8, 4.4], "RPBE": [5.8, 7.2, 8.2], "range": [8.2, 6.4, 5.4], "range_without_RPBE": [2.8, 2.0, 1.6]}}, "from_the_gas": {"about": "Of an ideal gas that is trapped at every collision, and then either leaves or takes this step, on 15 sites a nm². It assumes a free way to where the path begins, which may be a ready hole in the layer, so the real chance may be orders of magnitude lower.", "collisions_per_site_and_s_at_10_Pa": [8400.0, 7600.0, 7000.0], "log10_chance_per_collision_if_the_way_in_is_free": {"rev-vdW-DF2": [-10.8, -9.7, -8.9], "r²SCAN+rVV10": [-0.5, -0.8, -1.2], "optB88-vdW": [-14.2, -12.5, -11.3], "RPBE": [-31.5, -26.8, -23.4], "range": [31.0, 26.0, 22.2], "range_without_RPBE": [13.7, 11.7, 10.1]}}}, "in_rev-vdW-DF2": {"apart": {"Si3H8*": "it lies clear of the slab", "H*": "H to 1 Co", "SiH3SiHSiH3*": "Si to 1 Co and 1 Si"}, "along_the_path": {"before": {"eV_against_the_top_on_the_structures_mesh": -0.47, "parting_Si5–H7_Å": 1.48, "bonded": "it lies clear of the slab"}, "top": {"eV_against_the_top_on_the_structures_mesh": 0.0, "parting_Si5–H7_Å": 1.82, "bonded": "H to 1 Si"}, "after": {"eV_against_the_top_on_the_structures_mesh": -0.2, "parting_Si5–H7_Å": 2.74, "bonded": "H to 1 Si"}}, "at_the_top": {"bonds_to_the_slab_Å": {"H7–Si(s)": [1.71]}, "own_bonds_Å": {"Si1–H2": 1.5, "Si1–H3": 1.51, "Si1–H4": 1.51, "Si1–Si5": 2.37, "Si5–H6": 1.5, "Si5–H7": 1.82, "Si5–Si8": 2.35, "Si8–H9": 1.49, "Si8–H10": 1.51, "Si8–H11": 1.5}, "bader_charge_e": -0.61, "bader_charges_e": {"Si1": 1.74, "Si5": 0.86, "Si8": 1.81}, "work_function_eV": {"the_layer_alone": 2.62, "with_it": 3.1}, "wavenumbers_cm-1": "236i 56 76 87 101 120 138 156 225 239 370 420 437 475 487 538 610 673 711 832 854 887 908 911 917 955 2037 2057 2073 2109 2126 2151 2172", "to_the_nearest_spectators_Å": ["H6–C(l) 2.39", "H9–C(l) 2.68", "Si5–H(l) 2.78"], "structure_Å": "Si1 0.00 0.00 5.54; H2 1.00 0.91 6.19; H3 0.03 -1.28 6.33; H4 -1.35 0.61 5.84; Si5 0.29 -0.29 3.20; H6 -0.73 -1.38 3.07; H7 -0.20 0.24 1.52; Si8 2.30 -1.49 3.07; H9 3.43 -0.67 2.57; H10 2.74 -2.01 4.42; H11 2.17 -2.68 2.16; Si(s) -0.44 0.06 -0.16; C(l) -1.16 -3.67 2.54; C(l) 6.11 -0.67 2.60; H(l) -2.11 1.05 2.72"}}, "notes": ["On the clean face's lowest proposed path DFT found no saddle, as it only falls towards the products, so there is no top to compare.", "Some of the clean face's values are from a cell of another width.", "Where a top lies below the reactants or the products, the barrier is only the rise to the higher of those.", "In RPBE the reactant lies above the free molecule at this structure, so barriers and rates from that state mean little there."], "doubts": ["Some of these results are doubtful; see the notes after them."], "notes_on_the_results": {"doubts": ["H*, with the layer, moves an atom of the slab by about 1.4 Å, so it doesn't simply lie on the face as that was cut.", "SiH3SiHSiH3*, with the layer, moves an atom of the slab by about 0.91 Å, so it doesn't simply lie on the face as that was cut.", "SiH3SiHSiH3* on the clean face is 0.40 eV higher in rev-vdW-DF2 in the lowest pose found with no bond past the usual limit.", "In rev-vdW-DF2 1 of 6 starts of SiH3SiHSiH3* on the clean face didn't stay as they were. The lowest of those became SiH3SiHSiH2* + H*, 0.01 eV below the given state, which may be short-lived.", "The top, with the layer, moves an atom of the slab by about 0.97 Å, so it doesn't simply lie on the face as that was cut.", "Past the top one product has yet to bond to the surface. DFT didn't follow the rest of the way, so the barrier may be too low."]}, "run_times": ["a search for a fragment's layers with the learned potential PET-MAD (270 atoms): 12,859 s on 16 vCPUs (AMD EPYC).", "anneals by molecular dynamics, and relaxations with a learned potential, and not DFT (214 atoms): 112 s on one shared H100.", "relaxations with a learned potential, and not DFT (214 atoms): 5 s on one shared H100.", "rev-vdW-DF2 relaxation of a slab in our DFT code, 5 runs (214 atoms): 659 to 832 s each on 16 vCPUs (AMD EPYC).", "rev-vdW-DF2 single point on a slab in our DFT code, with a search for lower electronic states, 3 runs (214 to 225 atoms): 415 to 628 s each on 32 vCPUs (AMD EPYC).", "a search for a fragment's poses with the learned potential PET-MAD (155 atoms): 873 s on 16 vCPUs (AMD EPYC).", "a search for a step's saddles with the learned potential PET-MAD, 2 runs (155 to 225 atoms): 2,184 to 7,749 s each on 16 vCPUs (AMD EPYC, Intel Xeon).", "a search for a fragment's poses among spectators with the learned potential PET-MAD (225 atoms): 1,490 s on 16 vCPUs (Intel Xeon).", "rev-vdW-DF2 search for a saddle and its ends in our DFT code, with the learned potential PET-MAD choosing the steps (225 atoms): 5,038 s on 16 vCPUs (AMD EPYC).", "r²SCAN+rVV10 single point on a slab in our DFT code, with a search for lower electronic states, 2 runs (214 to 225 atoms): 353 to 360 s each on 32 vCPUs (AMD EPYC, Intel Xeon).", "optB88-vdW single point on a slab in our DFT code, with a search for lower electronic states, 2 runs (214 to 225 atoms): 65 to 73 s each on 32 vCPUs (AMD EPYC).", "RPBE single point on a slab in our DFT code, with a search for lower electronic states, 2 runs (214 to 225 atoms): 56 to 63 s each on 32 vCPUs (AMD EPYC).", "rev-vdW-DF2 single point on a slab in our DFT code, with a search for lower electronic states (214 atoms): 122 s on 16 vCPUs (Intel Xeon).", "rev-vdW-DF2 force constants of an adsorbate by finite differences in our DFT code, 2 runs (225 atoms): 804 to 2,127 s each on 16 vCPUs (AMD EPYC, Intel Xeon)."]}